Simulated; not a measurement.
{"formula": "CeRhSi2", "space_group": "Cmcm", "property": "magnetic moments under pressure", "method": {"name": "r²SCAN, from cells of slightly less and more volume with the shape and atoms relaxed, at 0 K", "program": "dft", "known_error": "In our tests of r²SCAN on three strongly magnetic metals, the net moment's fall with pressure was within 12% of the measured one in two of them, but three times too small in YFe₂, and in 29 crystals whose d ln m/d ln V was 1 or more, another meta-GGA found no magnetic order in half, and typically differed by a factor of two in the rest."}, "notes": ["The remaining notes are on the crystal's structure and ground state.", "r²SCAN leaves the 4f electron of trivalent Ce at the Fermi level, which can make an insulator a metal. A partly filled 4f shell has several states in r²SCAN, and a calculation can end in one that is up to 0.1 eV per atom above the lowest.", "r²SCAN can give a metal moments that are too large, or that the real one lacks, and can choose the wrong order."], "caution": "Some of these results are doubtful; see the notes after them.", "structure": {"cell": {"a": 4.236, "b": 16.81, "c": 4.162}, "sites": [["Ce", "4c", 0, 0.1061, 0.25], ["Rh", "4c", 0, 0.3209, 0.25], ["Si", "4c", 0, 0.4615, 0.25], ["Si", "4c", 0, 0.7506, 0.25]], "relaxed_in": "r²SCAN", "starting_structure": "a calculated one from the Materials Project"}, "values": {"log_moment_slope_with_log_volume": 3.43, "hydrostatic_bulk_modulus_GPa": 104}, "ground_state": {"method": "r²SCAN", "program": "dft", "energy_above_hull_meV_per_atom": 14, "magnetic_order": "antiferromagnetic"}, "notes_on_the_results": {"notes": ["With 2% less and more volume (steps of 0.02 in ln V), and the shape and atoms relaxed, in the same magnetic order, the pressure changes by +2.07 and −2.09 GPa, which is a bulk modulus of 104 GPa. Each 1% of volume changes a by 0.49%, b by 0.22% and c by 0.29%.", "The integral of the spin density's size, which is 0.22 μB per atom, changes by −8.22% when squeezed and by +5.49% when stretched, so d ln m/d ln V is 3.43.", "Its elastic constants didn't settle whether the structure is mechanically stable, and these results are for it with its symmetry kept.", "The remaining notes are on the crystal's structure and ground state.", "Learned potentials relaxed some other structures of this formula and put them higher, and DFT didn't calculate them, so one may still be lower.", "In its magnetic order, a distortion strains the crystal by up to 0.2%, which is averaged out in the structure that is given."]}, "run_times": {"this_property": ["r²SCAN relaxation in a fixed cell, 9 runs (16 atoms, 288 k-points, spin-polarised): from 2.8 min (3 steps) to 5.2 min (7 steps) on 16 vCPUs (AMD EPYC), summing to 35 min."]}}